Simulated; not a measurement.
{"formula": "Ba3SrAg", "space_group": "Cm", "property": "relaxed structure and formation energy", "method": {"name": "r²SCAN", "program": "dft", "known_error": "On alloys and other crystals with few anions or none in our tests, it missed measured formation enthalpies by 0.05 eV per atom and volumes by 1.5% on average. Its competing phases and elements may have used any of our builds. Put on one zero, their energies agreed within 0.13 meV per atom in nine of ten, but about one magnetic run in fifty ended in another state."}, "notes": ["A learned potential took the relaxation's first steps, and DFT finished it. No distortion of lower symmetry was looked for, except any that an order of spins or orbitals brings, so the crystal may be unstable against one.", "The hull is built from a list of measured and predicted phases of these elements, in the same method. Most of those were relaxed by a learned potential and then loosely by DFT, which in a few left the potential's cell as it was.", "In our tests the cohesive energies of 22 transition metals missed by 0.4 eV per atom on average, and a compound carries its elements' errors in proportion.", "The states at the Fermi level are averaged over about 0.1 eV.", "A label such as Ba1 counts that element's sites, in the structure's order.", "The formation energy is relative to bcc Ba, fcc Sr (ferromagnetic in r²SCAN, unlike the real metal; the moments lower that metal by about 8 meV per Sr atom) and fcc Ag.", "Our list of phases has no other structure of this formula, so none was compared.", "r²SCAN can give a metal moments that are too large, or that the real one lacks, and can choose the wrong order."], "structure": {"cell": {"a": 15.148, "b": 4.666, "c": 15.385, "beta": 110.03}, "sites": [["Ba", "2a", 0, 0, 0], ["Ba", "2a", 0.0167, 0, 0.3778], ["Ba", "2a", 0.2182, 0, 0.8578], ["Ba", "2a", 0.3359, 0, 0.14], ["Ba", "2a", 0.667, 0, 0.2424], ["Ba", "2a", 0.6813, 0, 0.6097], ["Sr", "2a", 0.3478, 0, 0.4776], ["Sr", "2a", 0.4625, 0, 0.7507], ["Ag", "2a", 0.0059, 0, 0.6128], ["Ag", "2a", 0.6686, 0, 0.9998]], "relaxed_in": "r²SCAN", "before_relaxation": {"source": "a calculated one from the Alexandria database", "space_group": "Cm", "cell": {"a": 14.89, "b": 4.726, "c": 15.459, "beta": 112.83}, "sites": [["Ba", "2a", 0, 0, 0], ["Ba", "2a", 0.0245, 0, 0.3792], ["Ba", "2a", 0.2204, 0, 0.8538], ["Ba", "2a", 0.3385, 0, 0.1437], ["Ba", "2a", 0.6704, 0, 0.2452], ["Ba", "2a", 0.6962, 0, 0.6107], ["Sr", "2a", 0.3578, 0, 0.4771], ["Sr", "2a", 0.4715, 0, 0.7564], ["Ag", "2a", 0.0152, 0, 0.617], ["Ag", "2a", 0.6705, 0, 0.996]]}}, "values": {"formation_energy_eV_per_atom": -0.109, "energy_above_hull_meV_per_atom": 16, "cohesive_energy_eV_per_atom": 2.26, "band_gap_eV": 0.0, "states_at_fermi_level_per_eV_per_atom": 0.72, "unenhanced_sommerfeld_coefficient_mJ_per_K2_per_mol_of_atoms": 1.7, "density_g_per_cm3": 3.95, "volume_Å3_per_atom": 51.08, "magnetic_order": "ferromagnetic", "kind_of_order_is_decided_in_this_method": true, "net_moment_μB_per_formula_unit": 0.3, "dimensions_of_bonding": 3, "is_polar": true, "nearest_neighbours_Å": {"Sr–Ag": 3.37, "Ba–Ag": 3.45}, "neighbours": {"Ba1": "2 Ag at 3.46 Å (85° apart), 2 Sr at 4.36 Å and 9 Ba at 4.39 to 4.70 Å", "Ba2": "1 Ag at 3.68 Å, 3 Sr (2 at 4.13 and 1 at 4.71 Å) and 8 Ba at 4.27 to 4.67 Å", "Ba3": "3 Ag (2 at 3.45 and 1 at 4.03 Å, the nearest two 85° apart), 3 Ba (1 at 4.09 and 2 at 4.34 Å) and 2 Sr at 4.34 Å", "Ba4": "2 Ag at 3.57 Å (81° apart) and 11 Ba at 4.09 to 4.80 Å", "Ba5": "1 Ag at 3.74 Å, 9 Ba at 4.15 to 4.71 Å and 2 Sr at 4.39 Å", "Ba6": "2 Ag at 3.55 Å (82° apart), 4 Ba (2 at 4.28 and 2 at 4.34 Å) and 3 Sr (2 at 4.41 and 1 at 4.54 Å)", "Sr1": "2 Ag at 3.48 Å (84° apart), 1 Sr at 3.96 Å and 8 Ba at 4.13 to 4.76 Å [2 more Sr at 4.67 Å]", "Sr2": "3 Ag (2 at 3.37 and 1 at 4.03 Å, the nearest two 88° apart), 1 Sr at 3.96 Å and 4 Ba (2 at 4.34 and 2 at 4.36 Å)", "Ag1": "4 Sr (2 at 3.37 and 2 at 3.48 Å) and 4 Ba (2 at 3.55, 1 at 3.68 and 1 at 4.03 Å)", "Ag2": "7 Ba at 3.45 to 3.74 Å and 1 Sr at 4.03 Å"}, "lowest_mixture_of_other_formulas": [{"formula": "Ba13Sr2", "space_group": "P-1", "share_of_atoms": 0.6, "formation_energy_eV_per_atom": -0.022, "structure_is_from": "Alexandria"}, {"formula": "SrAg", "space_group": "Pnma", "share_of_atoms": 0.24, "formation_energy_eV_per_atom": -0.29, "structure_is_from": "the Materials Project"}, {"formula": "BaAg", "space_group": "Pnma", "share_of_atoms": 0.16, "formation_energy_eV_per_atom": -0.267, "structure_is_from": "the Materials Project"}], "energy_above_that_mixture_meV_per_atom": 16}, "notes_on_the_results": {"notes": ["The relaxed crystal is itself among the listed phases, one from Alexandria."]}, "run_times": {"relaxation_and_ground_state": ["The learned potential PET-MAD, first guess at the structure, which DFT may not use (10 atoms): 12 s on 4 vCPUs (AMD EPYC).", "r²SCAN single point, 2 runs (10 atoms): 29 s (80 k-points, light settings) and 82 s (25 k-points, spin-polarised) on 4 vCPUs (AMD EPYC).", "r²SCAN single point, 10 runs (10 atoms, 80 k-points, spin-polarised, light settings): 33 to 67 s each on 16 vCPUs (AMD EPYC), summing to 8.2 min.", "r²SCAN relaxation, 4 runs (10 atoms): from 32 s (225 k-points, 2 steps) to 2.9 min (108 k-points, spin-polarised, 6 steps) on 16 vCPUs (AMD EPYC), summing to 6.3 min.", "r²SCAN single point with band energies (10 atoms, 225 k-points, bands at 152 k-points, spin-polarised): 3.2 min on 16 vCPUs (AMD EPYC).", "Together these used 4.8 vCPU-hours."]}}